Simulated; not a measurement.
{"formula": "Mg4Au2Zn", "space_group": "R-3m", "property": "orbital make-up of the electronic states", "method": {"name": "r²SCAN, with Löwdin's projections of the states", "program": "our DFT code", "known_error": "In our tests on 61 crystals, our DFT code and VASP agreed within 0.05 eV on a centre and 1 point on a share nine times in ten, but another choice of orbitals often changes a share by 10 to 60% of itself, and typically moves a centre by 0.1 eV, or by 0.3 for an early metal's d and 0.7 for a metal's p."}, "notes": ["Our DFT code projects the states on free atoms' orbitals, made orthogonal by Löwdin's method, and our own script averages over energy, so counts and shares are approximate.", "A shell's centre is the mean energy of the middle 80% of its filled states, over all its element's atoms, and its marks are the means around their 10% and 90% points. Its count includes its share of the bonds, so a formally empty shell has one too.", "In our tests against measurement (in arXiv:1505.05245 and arXiv:2007.11150), r²SCAN put the d states of Zn and Cd 1.6 to 3.2 eV too high.", "Energies are from the Fermi level, and states are counted down to −12 eV, or −17 for Zn 3d. A shell may have gaps between its marks, so its centre is a mean and needn't be a level. Weight in a distant band can pull a mark far out, and the centre too.", "Densities of states are of both spins, and are converged to about 5%, except beside narrow peaks and in dips. Those at the Fermi level are averaged over about 0.1 eV, so beside a steep edge they take in its tail.", "These states are calculated without spin–orbit coupling, which would split Au 5d."], "caution": "Some of these results are doubtful; see the notes after them.", "structure": {"cell": {"a": 4.569, "c": 22.049}, "sites": [["Mg", "6c", 0, 0, 0.1286], ["Mg", "6c", 0, 0, 0.3805], ["Au", "6c", 0, 0, 0.253], ["Zn", "3a", 0, 0, 0]], "relaxed_in": "r²SCAN", "starting_structure": "a calculated one from the Alexandria database"}, "values": {"filled_shells": {"Au 5d": {"electrons_per_atom": 9.8, "centre_eV": -5.29, "lower_mark_eV": -5.8, "upper_mark_eV": -4.7}, "Zn 3d": {"electrons_per_atom": 10.0, "centre_eV": -7.81, "lower_mark_eV": -7.9, "upper_mark_eV": -7.7}}, "states_at_the_fermi_level_per_eV_per_atom": 0.28, "mean_states_per_eV_per_atom_in_ranges_from_the_fermi_level": {"−1.5 to 0 eV": 0.31, "−0.3 to 0 eV": 0.28, "0 to 0.3 eV": 0.28, "0 to 1.5 eV": 0.3}, "shares_at_the_fermi_level_percent": {"Au 5d": 3, "the rest": 97}, "states_at_the_fermi_level_per_eV_per_atom_of_its_element": {"Au 5d": 0.032, "Zn 3d": 0.004}}, "ground_state": {"method": "r²SCAN", "program": "our DFT code", "energy_above_hull_meV_per_atom": 25, "magnetic_order": "none"}, "notes_on_the_results": {"notes": ["Within 1.5 eV of the Fermi level the density of states, per eV and atom and averaged over about 0.1 eV, is highest (0.36) at −0.95 eV. Within 1.5 eV of the Fermi level it is lowest (0.28) at +1.10 eV.", "The rest of the states lies in shells that aren't named, such as most elements' outer s, or in no orbital, as between the atoms. At the Fermi level it is so large that the named shells are a poor description. Most metals' empty p shells aren't projected on, so their neighbours' counts and shares take in part of that weight."]}, "run_times": {"this_property": ["Our DFT code, r²SCAN single point with density of states (7 atoms, 9×9×9 k-mesh, 17×17×17 k-mesh for the density of states): 16 s on 16 vCPUs (AMD EPYC)."]}}